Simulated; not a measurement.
{"reaction": "AlH2(OH) → AlH + H2O", "what": "Reductive elimination of H–OH from dihydrido(hydroxo)aluminium, in the gas", "ligands": {"OH": "hydroxo"}, "about": "Each species is calculated as one uncharged molecule in vacuum, in its lowest form found, whatever its form in a real solid, liquid or vapour. Molecules are chosen to fill series, and some have never been made.", "series": ["Reductive elimination of H–OH from MH2(OH), in the gas", "Reductive elimination of H–X from AlH2X, in the gas"], "method": {"program": "The DFT code, in Gaussian basis sets, with all electrons and scalar relativity (X2C).", "structures": "Shapes, conformers and spins were searched with the learned potential OrbMol-v2. The lowest few of each spin were then relaxed in PBE0-D3(BJ), which also gave the harmonic vibrations. That used x2c-TZVPPall on C and H, and the energies' basis on other atoms.", "energies": "Single points on those structures, each with a search for lower electronic states, in x2c-TZVPPall (quadruple zeta from K on) with added diffuse functions, and with no counterpoise correction. Open shells are unrestricted, and so is a singlet where that lowers it. Each species has the spin that is lowest in ωB97M-V, which is the main method. ωB97M(2) is a double hybrid.", "CCSD(T)": "On restricted Hartree–Fock orbitals, in x2c-TZVPPall, plus MP2's change on going to x2c-QZVPPall with added diffuse functions. Hf to Hg instead have cc-pwCVTZ-PP and cc-pwCVQZ-PP, with core potentials. The valence is correlated, with any shells just under it, and the rest is frozen. It isn't extrapolated to a complete basis.", "thermal_terms": "An ideal gas at 1 bar, of rigid rotors with PBE0-D3(BJ)'s unscaled harmonic vibrations. The entropy of modes under about 100 cm⁻¹ is damped by Grimme's formula. Only one conformer counts, so entropies and free energies of floppy molecules are rough. All the methods share these terms, and the spin–orbit shift.", "charges_and_bond_orders": "Intrinsic charges and spin populations come from the DFT code's own form of intrinsic atomic orbitals, and bond orders are Wiberg–Mayer indices in similar orbitals.", "spin_orbit_coupling": "Only degenerate radicals' first-order lowering is counted, from their PBE0 orbitals, or for a free atom from the DFT code's built-in PBE atom."}, "check_against_measurements": "This reaction counts as unchecked, as the check had too few cases like it. On 16 measured enthalpies of reductive elimination (of H2, CH4, SiH4 or a halogen, mostly from groups 13 and 14), ωB97M-V is off by a mean of 11 kJ/mol (3.7%), and passes the marks that were set beforehand.", "check_of_the_search": "Of 139 random reactions that were searched again, with 2.5 times the effort and other random starts, 0 of 263 species and 2 of 32 saddles came out over 4 kJ/mol lower. The largest fall in a barrier was 41 kJ/mol (13%). The reaction enthalpies moved by a mean of 0.1 kJ/mol (0.04%). That leaves out 1 whose repeat hadn't ended.", "products_less_reactants": {"enthalpy_at_298_K_kJ_per_mol": {"ωB97M-V": 248.4, "PBE0-D3(BJ)": 249.7, "r²SCAN-D4": 274.9, "ωB97M(2)": 250.2, "CCSD(T)": 249.9}, "agreement": "The 5 values agree on its sign. They span 27 kJ/mol, or 11% of ωB97M-V's.", "its_parts_kJ_per_mol": {"ωB97M-V electronic energy": 245.6, "spin–orbit shift": 0.0, "PBE0-D3(BJ) zero-point energy": -3.5, "heating to 298 K": 6.2}, "PBE0-D3(BJ)_entropy_at_298_K_J_per_mol_K": 124, "ωB97M-V_Gibbs_energy_at_1_bar_kJ_per_mol": {"298 K": 211, "500 K": 187, "700 K": 162}, "D3(BJ)_dispersion's_part_of_PBE0's_value_kJ_per_mol": 2.2}, "barrier": {"path": "One step, in the reactant's spin, in which a hydrogen moves from the centre to the ligand, which leaves. No other mechanism was searched, and one may be faster.", "search": "It's the lowest found in 16 tries with the learned potential OrbMol-v2, refined in PBE0-D3(BJ). It was followed downhill to both sides in PBE0-D3(BJ) too.", "check_against_measurements": "This reaction counts as unchecked, as the check had too few cases like it. A check on 9 measured activation energies (of β-hydride elimination from alkyls of B, Al and Ga, and of the decay of SiH4, Si2H6 and GeH4) missed its marks, as only 5 gave a saddle in PBE0. With ωB97M-V added for such saddles, 9 of the same cases give one, and ωB97M-V is off by a mean of 10 kJ/mol (6.3%), and most on Si2H6, whose saddle lies under its products. Its changes between like molecules are 83% off, and too few are clear for a verdict.", "from_the_separate_reactants_to_the_saddle_without_tunnelling": {"enthalpy_at_298_K_kJ_per_mol": {"ωB97M-V": 307.0, "PBE0-D3(BJ)": 292.5, "r²SCAN-D4": 294.0, "ωB97M(2)": 314.0, "CCSD(T)": 310.8}, "agreement": "The 5 values agree on its sign. They span 21 kJ/mol, or 7% of ωB97M-V's.", "its_parts_kJ_per_mol": {"ωB97M-V electronic energy": 317.0, "spin–orbit shift": 0.0, "PBE0-D3(BJ) zero-point energy": -10.5, "heating to 298 K": 0.4}, "PBE0-D3(BJ)_entropy_at_298_K_J_per_mol_K": 9, "ωB97M-V_Gibbs_energy_at_1_bar_kJ_per_mol": {"298 K": 304, "500 K": 303, "700 K": 301}, "D3(BJ)_dispersion's_part_of_PBE0's_value_kJ_per_mol": -0.1}, "saddle_in_PBE0-D3(BJ)": {"imaginary_wavenumber_cm⁻¹": 1525, "breaking": [{"bond": "Al–H", "length_Å": 1.721, "order": 0.63}, {"bond": "Al–O", "length_Å": 1.858, "order": 0.69}], "forming": [{"bond": "O–H", "length_Å": 1.3, "order": 0.32}], "moving_hydrogen's_intrinsic_charge_e": 0.18, "centre's_intrinsic_charge_e": 0.5, "atoms_Å": "Al 0.000 0.000 0.000; H -0.416 -1.283 -1.068; H -0.051 0.741 1.434; O -0.227 -1.842 0.090; H -0.870 -2.423 0.523"}}, "rates": {"method": "Transition-state theory for this one path, with no tunnelling or recrossing. It's capped where the step or its reverse would outrun the collisions of hard spheres 5 Å across. It's the forward rate alone, in the high-pressure limit, so a small molecule at a reactor's pressure can be far slower, and a surface far faster. The rates aren't checked against measurements, and an error of 10 kJ/mol changes one 8-fold at 300 °C. The methods share their entropies, whose error can be tenfold too, and isn't in the spread.", "200 °C": {"log10_of_the_rate_per_s": {"ωB97M-V": -20.4, "PBE0-D3(BJ)": -18.8, "r²SCAN-D4": -19.0, "ωB97M(2)": -21.2, "CCSD(T)": -20.9}, "spread_across_methods_in_powers_of_ten": 2.4, "in_ωB97M-V": {"set_by": "the saddle", "ΔH_kJ_per_mol": 307, "log10_of_the_prefactor_of_exp(−ΔH/RT)_per_s": 13.4}}, "300 °C": {"log10_of_the_rate_per_s": {"ωB97M-V": -14.4, "PBE0-D3(BJ)": -13.1, "r²SCAN-D4": -13.3, "ωB97M(2)": -15.1, "CCSD(T)": -14.8}, "spread_across_methods_in_powers_of_ten": 2.0, "in_ωB97M-V": {"set_by": "the saddle", "ΔH_kJ_per_mol": 306, "log10_of_the_prefactor_of_exp(−ΔH/RT)_per_s": 13.5}}, "400 °C": {"log10_of_the_rate_per_s": {"ωB97M-V": -10.2, "PBE0-D3(BJ)": -9.1, "r²SCAN-D4": -9.2, "ωB97M(2)": -10.8, "CCSD(T)": -10.5}, "spread_across_methods_in_powers_of_ten": 1.7, "in_ωB97M-V": {"set_by": "the saddle", "ΔH_kJ_per_mol": 306, "log10_of_the_prefactor_of_exp(−ΔH/RT)_per_s": 13.5}}}, "species": [{"species": "AlH2(OH)", "name": "dihydrido(hydroxo)aluminium", "formula": "H3AlO", "spin": "singlet", "starts_relaxed": {"by the learned potential": 24, "by DFT, until clearly higher": 3}, "in_PBE0-D3(BJ)": {"bonds_to_the_centre": [{"ligand": "H", "count": 2, "distances_Å": {"Al–H": 1.575}, "bond_order": 0.91, "relaxed_force_constant_N_per_m": 219, "ligand's_intrinsic_charge_e": -0.24}, {"ligand": "OH", "count": 1, "distances_Å": {"Al–O": 1.696}, "bond_order": 0.84, "relaxed_force_constant_N_per_m": 401, "ligand's_intrinsic_charge_e": -0.5}], "angles_degrees": {"H–Al–H": [124], "H–Al–O": [116, 120]}, "centre's_charge_e": {"intrinsic": 1.0, "Bader": 2.31}, "dipole_moment_D": 1.2, "highest_filled_level_eV": -8.39, "orbital_gap_eV": 7.33, "zero_point_energy_kJ_per_mol": 69.9, "entropy_at_298_K_J_per_mol_K": 253, "strongest_harmonic_infrared_bands_[cm⁻¹,km/mol]": [[617, 228], [670, 222], [860, 157], [1924, 157], [1959, 173]], "atoms_Å": "Al 0.000 0.000 0.000; H 0.223 0.383 -1.511; H 0.161 1.005 1.212; O -0.442 -1.611 0.293; H -0.605 -1.967 1.163"}}, {"species": "AlH", "name": "aluminium monohydride", "formula": "HAl", "spin": "singlet", "spins_tried": ["singlet", "triplet"], "starts_relaxed": {"by the learned potential": 14, "by DFT, until clearly higher": 2}, "in_PBE0-D3(BJ)": {"bonds_to_the_centre": [{"ligand": "H", "count": 1, "distances_Å": {"Al–H": 1.665}, "bond_order": 0.94, "relaxed_force_constant_N_per_m": 153, "ligand's_intrinsic_charge_e": -0.26}], "centre's_charge_e": {"intrinsic": 0.26, "Bader": 0.78}, "dipole_moment_D": 0.12, "highest_filled_level_eV": -5.83, "orbital_gap_eV": 4.01, "zero_point_energy_kJ_per_mol": 9.8, "entropy_at_298_K_J_per_mol_K": 188, "strongest_harmonic_infrared_bands_[cm⁻¹,km/mol]": [[1635, 704]], "atoms_Å": "Al 0.000 0.000 0.000; H -1.273 0.524 0.938"}}, {"species": "H2O", "name": "water", "formula": "H2O", "smiles": "O", "spin": "singlet"}], "run_times": ["search over shapes, conformers and spins, with the learned potential OrbMol-v2, 3 runs (2 to 5 atoms): 13 to 26 s each on 4 vCPUs (AMD EPYC, Intel Xeon).", "PBE0-D3(BJ) relaxations and vibrations, in the DFT code, 3 runs (2 to 5 atoms): 7 to 55 s each on 4 vCPUs (AMD EPYC).", "single points in four functionals, with PBE0's charges and bond orders, in the DFT code, 4 runs (2 to 5 atoms): 13 to 34 s each on 4 vCPUs (AMD EPYC).", "CCSD(T) in a triple-zeta basis, and MP2 in a quadruple-zeta one, in the DFT code, 4 runs (2 to 5 atoms): 3 to 9 s each on 4 vCPUs (AMD EPYC).", "search for the saddle point, with the learned potential OrbMol-v2 (5 atoms): 40 s on 4 vCPUs (Intel Xeon).", "PBE0-D3(BJ) saddle search and vibrations, in the DFT code (5 atoms): 44 s on 4 vCPUs (AMD EPYC)."]}